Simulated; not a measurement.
{"formula": "LaYNpO6", "space_group": "P-31c", "property": "electric field gradients and quadrupole couplings", "method": {"name": "r²SCAN+U (U = 1 eV on Np)", "program": "dft", "known_error": "In our tests on 74 crystals, none a known magnet or with a U, 83 quadrupole couplings lay typically 10% from the measured ones, but small ones can be far off, and in four salts with nearly degenerate d orbitals Fe's Mössbauer splittings were mostly 1.6 to 3 times too large."}, "notes": ["The gradients are for atoms at rest. Vzz is the tensor's principal value of largest size. A coupling is the size of eQVzz/h, for the isotope's tabulated quadrupole moment Q (Stone, IAEA, INDC(NDS)-0833, 2021).", "Spin–orbit coupling is left out, which can move the gradients at and beside Np. In our tests it moved some heavy elements' by next to nothing, and Bi's in Bi₂Se₃ by over half.", "The gradients are those of the magnetic state, whose order, uneven filling of the orbitals or slight distortion can give a site a gradient or an asymmetry that the structure's symmetry forbids. Where it makes a site's atoms differ, the largest is given. An NQR line leaves out the hyperfine field of that order, which would split it.", "The remaining notes are on the crystal's structure and ground state.", "The ground state's moments on neptunium are the spins alone, without the orbital moments that spin–orbit coupling brings. The real moments on neptunium, and their order, may be quite different, or they may vanish.", "With spin–orbit coupling a gap in r²SCAN+U is usually too narrow, so it needn't be nearer the real one than the gap without.", "r²SCAN+U can choose the wrong magnetic order, or give one to a crystal that really has none."], "caution": "The crystal's structure or ground state is in some doubt; see the notes after the results.", "structure": {"cell": {"a": 5.783, "c": 9.845}, "sites": [["La", "2b", 0, 0, 0], ["Y", "2c", "1/3", "2/3", 0.25], ["Np", "2d", "2/3", "1/3", 0.25], ["O", "12i", 0.0252, 0.3686, 0.6384]], "relaxed_in": "r²SCAN+U (U = 1 eV on Np)", "starting_structure": "a calculated one from the Alexandria database"}, "values": {"sites": {"La": {"Vzz_1e21_V_per_m2": 4.46, "asymmetry": 0.0, "Vzz_axis": "along c", "isotope": "139La", "quadrupole_coupling_size_MHz": 22.2, "highest_NQR_line_MHz": 4.76}, "Y": {"Vzz_1e21_V_per_m2": 8.46, "asymmetry": 0.0}, "Np": {"Vzz_1e21_V_per_m2": null}, "O": {"Vzz_1e21_V_per_m2": 2.54, "asymmetry": 0.33, "isotope": "17O", "quadrupole_coupling_size_MHz": 1.57, "highest_NQR_line_MHz": 0.462}}}, "ground_state": {"method": "r²SCAN+U", "program": "dft", "energy_above_hull_meV_per_atom": 56, "magnetic_order": "ferromagnetic", "kind_of_order_is_decided_in_this_method": false}, "notes_on_the_results": {"notes": ["In 10²¹ V/m², Vzz comes out as +33.3 (asymmetry 0.00) at Np. That isn't given as a value, since the f shell may be partly filled, and this calculation can't be relied on for which of its orbitals are filled.", "The remaining notes are on the crystal's structure and ground state.", "The magnetic order is undecided, since the lowest states are too close to rank with confidence.", "The gap depends on the order: in r²SCAN+U and on the same k-points, another state, with opposed spins and no net moment, has a gap that is 0.09 eV wider.", "The electrons with a U may settle in several states, and this is the lowest that a search found in this cell."]}, "run_times": {"this_property": ["r²SCAN+U single point with electric field gradients (18 atoms, 196 k-points, spin-polarised): 32 s on 16 vCPUs (Intel Xeon)."]}}